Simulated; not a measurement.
{"formula": "MnCo2Ru", "space_group": "P4/mmm", "property": "magnetocrystalline anisotropy and orbital moments", "method": {"name": "r²SCAN with spin–orbit coupling, in the projected form, by second variation, summed by tetrahedra, without the spins' canting", "program": "dft", "known_error": "On 20 ferromagnetic metals in our tests, given their measured structures and orders, it had the measured easy direction for 16 and the anisotropy constant within a factor of two for 10, but another order can reverse its sign. r²SCAN has no unique form for spins that can tilt. On 60 random magnets with small cells, in the DFT code but with smearing, older PAW data and coarser k-meshes, the spin–orbit part in its multicollinear form, which we trust less, differed from the projected form's by a median of 21%, and had the other sign for 6."}, "notes": ["In the calculated order, spins are parallel out to 2.56 Å, and opposed in all of the Co–Mn pairs at 2.61 Å and in none of the Co–Co pairs at 3.62 Å. The real crystal's pattern can be another.", "The anisotropy is for 0 K, and includes the dipolar energy. We haven't tested the orbital moments against measurements.", "The remaining notes are on the crystal's structure and ground state.", "r²SCAN puts the magnetic metals Cr, Fe and Co too low in energy beside many of their compounds, so one that has been made can seem unstable, most of all where that element is among its competing phases.", "r²SCAN can give a metal moments that are too large, or that the real one lacks, and can choose the wrong order."], "caution": "Some of these results are doubtful; see the notes after them.", "values": {"anisotropy_constant_MJ_per_m3": -0.63, "anisotropy_energy_meV_per_magnetic_atom": -0.065, "easy_plane_at_right_angles_to": "c", "direction_is_clear_of_the_k_point_error": true, "field_that_turns_it_out_of_the_plane_T": 7.9, "spin_magnetisation_T": 0.2, "orbital_moments_μB": {"spins along c": {"Mn": 0.023, "Co": 0.079, "Ru": 0.067}, "spins along a": {"Mn": 0.016, "Co": 0.083, "Ru": 0.06}}}, "structure": {"cell": {"a": 3.615, "c": 3.77}, "sites": [["Mn", "1a", 0, 0, 0], ["Co", "2e", 0, 0.5, 0.5], ["Ru", "1c", 0.5, 0.5, 0]], "relaxed_in": "r²SCAN", "starting_structure": "a calculated one from the Alexandria database"}, "ground_state": {"method": "r²SCAN", "program": "dft", "energy_above_hull_meV_per_atom": 145, "magnetic_order": "ferrimagnetic"}, "notes_on_the_results": {"notes": ["Spin–orbit coupling is added to the collinear state by second variation. In r²SCAN the spin moments within atomic spheres are Mn −3.56, Co 1.86, Ru 0.92 μB. The magnetic atoms are taken to be those of Mn and Co.", "The spins lie in the plane at right angles to c. Along c they cost 0.065 meV per magnetic atom more, so K = −0.63 MJ/m³, to within about 0.11 from the k-points and how they are summed.", "In meV per magnetic atom, the energy along a less that along c is made of −0.0360 from spin–orbit coupling in second variation with smearing, −0.0024 from removing the smearing and −0.0264 from the dipolar fields between the atoms (without a sample's shape). Half the change in each element's spin–orbit energy is Mn +0.0054, Co −0.1225, Ru +0.0788. That splits what two elements cause together equally between them, and would add up to the first part if second order were exact.", "Orbital moments are means over a site's atoms, projected on orthogonalised (Löwdin) atomic orbitals, in second variation, and positive where parallel to the atom's spin.", "As a magnet it has no easy axis, and so no magnetic hardness.", "The elements' parts nearly cancel, so second variation may be far off a self-consistent result.", "The dipolar part is summed over the spin density of the run without spin–orbit coupling. It leaves out each atom's field on itself, taking an atom to be all the points that lie nearest to it. With touching spheres as the atoms, it would be −0.0256 meV per magnetic atom, in place of −0.0264.", "In its projected form, r²SCAN sees the spin density only along the direction that is being tested, so a tilt of the spins away from that direction has no exchange field. Symmetry lets the spins cant when they lie along some of these directions. The projected form leaves out the energy of that canting, which can exceed the whole anisotropy, and reverse its sign.", "The finest k-mesh has 6,912 points. The directions' energies are summed on it by tetrahedra, which have no smearing but converge more slowly with the k-mesh. The density, the spin and orbital moments and the elements' shares have a Gaussian smearing of 0.1 eV. The PAW data and the cutoff, of 561 eV, are the defaults of the DFT code.", "The remaining notes are on the crystal's structure and ground state.", "The ground state leaves out spin–orbit coupling, which is strong on Ru, and can change or remove the moments, and with them the order and any gap."]}, "run_times": {"this_property": ["r²SCAN single point (4 atoms, 864 k-points, spin-polarised): 14 s on 4 vCPUs (Intel Xeon).", "NumPy and SciPy, dipolar sum over the spin density: 2 s on 4 vCPUs (Intel Xeon).", "r²SCAN single point with force-theorem magnetic anisotropy, continued from the converged state (4 atoms, 864 k-points, 6,912-point k-mesh for the non-self-consistent bands, spin-polarised): 1.7 min on 4 vCPUs (Intel Xeon).", "Together these used 7.9 vCPU-minutes."]}}